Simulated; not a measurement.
{"formula": "Bi3CuO6", "space_group": "P2/m", "property": "band gap under pressure", "method": {"name": "r²SCAN, from cells of slightly less and more volume with the shape and atoms relaxed, at 0 K", "program": "dft", "known_error": "In our tests of r²SCAN on nine mostly stiff crystals without moments, the gap's dE/d ln V was on average 1.0 eV from the measured one and its dE/dP 7 meV per GPa, though a soft crystal's error per GPa can be many times that."}, "notes": ["The remaining notes are on the crystal's structure and ground state.", "r²SCAN binds monovalent Cu in oxides too weakly against divalent Cu and the metal, by about 0.1 eV for each Cu atom in our test against measurement. So it makes Cu₂O unstable against CuO and Cu, though the real one is stable.", "The ground state's two gaps alone don't show whether spin–orbit coupling has inverted the bands.", "r²SCAN puts Cu's and Ag's filled d levels too high, so such a compound's gap is typically 0.8 to 1.5 eV too narrow, and can close."], "caution": "Some of these results are doubtful; see the notes after them.", "structure": {"cell": {"a": 3.979, "b": 5.561, "c": 6.758, "beta": 102.42}, "sites": [["Bi", "1a", 0, 0, 0], ["Bi", "2n", 0.3716, 0.5, 0.7267], ["Cu", "1c", 0, 0, 0.5], ["O", "2j", 0.5, 0.2643, 0], ["O", "4o", 0.0799, 0.233, 0.3221]], "relaxed_in": "r²SCAN", "starting_structure": "a calculated one, made by putting other elements into a structure from the Materials Project or the Crystallography Open Database and relaxing it with the learned potential PET-OMat"}, "values": {"gap_slope_with_pressure_meV_per_GPa": 14.2, "gap_slope_with_log_volume_eV": -1.24, "least_direct_gap_slope_with_log_volume_eV": -0.13, "hydrostatic_bulk_modulus_GPa": 87.3}, "ground_state": {"method": "r²SCAN", "program": "dft", "energy_above_hull_meV_per_atom": 56, "band_gap_eV": 0.73, "band_gap_with_spin_orbit_eV": 0.71, "magnetic_order": "none"}, "notes_on_the_results": {"notes": ["With 2% less and more volume (steps of 0.02 in ln V), and the shape and atoms relaxed, the pressure changes by +1.85 and −1.64 GPa, which is a bulk modulus of 87.3 GPa. Each 1% of volume changes a by 0.53%, b by 0.15% and c by 0.26%, and the angles too.", "The r²SCAN gap changes by +23 meV when squeezed and by −26 meV when stretched, so dE/d ln V is −1.24 eV and dE/dP is 14.2 meV per GPa.", "The least direct gap changes by +2 meV when squeezed and by −3 meV when stretched, so its dE/d ln V is −0.13 eV and its dE/dP is 1.5 meV per GPa.", "A slope of under 1 eV in the volume is within the method's error, so even its sign is unsure.", "Spin–orbit coupling may invert the bands, and these values, which leave it out, could then be far off.", "The remaining notes are on the crystal's structure and ground state.", "The crystal's relaxation began in space group P-1 with 10 atoms in the primitive cell, and ended within 0.03 Å of the higher symmetry of space group P2/m."]}, "run_times": {"this_property": ["r²SCAN relaxation in a fixed cell, 9 runs (10 atoms, 288 k-points): from 13 s (1 step) to 46 s (6 steps) on 16 vCPUs (AMD EPYC), summing to 3.9 min.", "r²SCAN single point with band energies, 3 runs (10 atoms): from 13 s (162 k-points, bands at 84 k-points) to 13 s (144 k-points, bands at 83 k-points) on 4 vCPUs (AMD EPYC), summing to 39 s.", "Together these used 65 vCPU-minutes."]}}